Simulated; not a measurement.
{"formula": "Ni2Ru3Rh6", "space_group": "P-1", "property": "Mössbauer parameters", "of": {"nucleus": "99Ru"}, "method": {"name": "r²SCAN", "program": "dft", "known_error": "In our tests its isomer shifts missed 11 measured ones by 0.06 mm/s on average, of a range of 1.9."}, "notes": ["The parameters are for atoms at rest. Velocities are for the γ ray of 89.4 keV. The coupling is eQVzz, for the excited level's tabulated quadrupole moment Q of +231 mb (Stone, IAEA, INDC(NDS)-0833, 2021). A site's number counts its element's sites in the structure's order.", "The hyperfine field rests on the calculated magnetic order, leaves out its orbital and dipolar parts, which can be as large, and isn't given as a value. In our tests on two oxides, with parallel spins, it was 0.9 and 2.9 times the measured one.", "The isomer shift is against Ru metal, from the density at the nucleus by a straight line that is fitted to the measured shifts of 11 sites. Four of those are complex ions, which we calculated in salts of our own choice. We haven't compared this nucleus's calculated couplings with measured ones.", "The gradients are those of the magnetic state, whose order, uneven filling of the orbitals or slight distortion can give a site a gradient or an asymmetry that the structure's symmetry forbids.", "Where the asymmetry is near 1, the signs and Vzz's axis say little."], "caution": "The crystal's structure or ground state is in some doubt; see the notes after the results.", "values": {"sites": {"Ru1": {"isomer_shift_mm_per_s": 0.01, "quadrupole_coupling_mm_per_s": 0.24, "Vzz_1e21_V_per_m2": 3.05, "asymmetry": 0.08, "Vzz_axis": "at 37° to its shortest bond (to Ni)", "contact_hyperfine_field_T": null}, "Ru2": {"isomer_shift_mm_per_s": 0.0, "quadrupole_coupling_mm_per_s": -0.06, "Vzz_1e21_V_per_m2": -0.81, "asymmetry": 0.87, "Vzz_axis": "towards a neighbouring Rh", "contact_hyperfine_field_T": null}}, "mean_isomer_shift_mm_per_s": 0.0}, "structure": {"cell": {"a": 4.59, "b": 5.931, "c": 5.926, "alpha": 107.55, "beta": 105.12, "gamma": 97.27}, "sites": [["Ni", "2i", 0.3631, 0.271, 0.4502], ["Ru", "1a", 0, 0, 0], ["Ru", "2i", 0.4542, 0.0866, 0.8199], ["Rh", "2i", 0.0991, 0.8238, 0.3666], ["Rh", "2i", 0.1777, 0.6373, 0.7276], ["Rh", "2i", 0.2787, 0.4535, 0.0958]], "relaxed_in": "r²SCAN", "starting_structure": "a calculated one from the Alexandria database"}, "ground_state": {"method": "r²SCAN", "program": "dft", "energy_above_hull_meV_per_atom": 64, "magnetic_order": "antiferromagnetic", "kind_of_order_is_decided_in_this_method": false}, "notes_on_the_results": {"notes": ["At Ru1 the calculation gives a contact hyperfine field of zero.", "At Ru2 the calculation gives a contact hyperfine field of size 3.3 T.", "By Löwdin's projections, Ru1's d orbitals hold 7.20 electrons, and dxy + dx²−y² − (dxz + dyz)/2 − dz² is +0.05, with z along the axis of Vzz; Ru2's d orbitals hold 7.19 electrons, and dxy + dx²−y² − (dxz + dyz)/2 − dz² is −0.01, with z along the axis of Vzz. These counts move charge from anions to cations, so they compare only between sites with like neighbours, and to about 0.03 electron. A positive imbalance makes Vzz more positive, but uneven p orbitals, which aren't counted, often outweigh it.", "The remaining notes are on the crystal's structure and ground state.", "The magnetic order is undecided, since the lowest states are too close to rank with confidence. DFT often gives a metal weak moments that the real one lacks, so this one's may not be real."]}, "run_times": {"this_property": ["r²SCAN single point with electric field gradients (22 atoms, 720 k-points, spin-polarised): 11 min on 32 vCPUs (Intel Xeon).", "r²SCAN single point with electric field gradients (22 atoms, 324 k-points, spin-polarised): 5.9 min on 16 vCPUs (Intel Xeon).", "r²SCAN single point (22 atoms, 336 k-points, spin-polarised): 12 min on 16 vCPUs (Intel Xeon).", "Together these used 11 vCPU-hours."]}}